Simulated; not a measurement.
{"formula": "ZnPdF6", "space_group": "R-3", "property": "point defect", "of": {"defect": "F vacancy"}, "method": {"name": "r²SCAN supercell at one k-point, searched from several starting structures in PBEsol, corrected for its size, and set against HSE06's band edges", "program": "VASP 6.6.1, with our DFT code for the band edges and the permittivity, our DFT code for the search for higher spins, and pydefect 0.10.1 for the correction", "known_error": "Seven anion vacancies' levels were 0.6 eV from measured ones on average; formation energies were 0.5 eV off for Schottky and Frenkel pairs, nearly all in halides, and a like calculation of neutral oxygen vacancies was 0.8 eV off."}, "notes": ["Charges from +1 to −1 were calculated, in a supercell of 64 atoms whose images lie 9.9 Å apart. There, at one mean-value k-point, away from Γ, VASP relaxed six defect structures with PBEsol, and then, with r²SCAN, the best at each charge that the defect held. A relaxation stops, often at its first step in the second functional, once it is predicted to gain under 4 meV more in the first or 8 meV in the second, and that gain is counted. One that runs out of steps may have up to 50 meV left. The size correction (after Kumagai and Oba) uses a static permittivity of 6.0 to 7.0 by axis.", "F₂ is taken as no richer than at 1000 K and 1 bar, and all else is at 0 K.", "The remaining notes are on the crystal's structure and ground state.", "In our tests on compounds of Rh, Ir, Pd, Pt or Au with oxygen or a halogen, the gap in r²SCAN was typically 30 to 50% narrower than HSE06's, which may itself be too wide."], "structure": {"cell": {"a": 4.954, "c": 13.646}, "sites": [["Zn", "3a", 0, 0, 0], ["Pd", "3b", 0, 0, 0.5], ["F", "18f", 0.0102, 0.3594, 0.2485]], "relaxed_in": "r²SCAN", "starting_structure": "a measured one from the Crystallography Open Database"}, "values": {"host_band_gap_eV": 3.87, "stable_charges": null, "transition_levels": [{"charges": "+1/0", "above_valence_band_eV": null, "below_conduction_band_eV": null}, {"charges": "0/-1", "above_valence_band_eV": null, "below_conduction_band_eV": null}], "formation_energy_with_fermi_level_at_valence_band_top_eV": {"+1": null, "0": 1.21, "-1": null}, "formation_energy_with_fermi_level_in_mid_gap_eV": 1.21, "growth_for_these_energies": {"favours_the_defect": "most", "chemical_potentials_from_elements_at_0_K_eV": {"F": -1.51}, "in_equilibrium_with": ["solid ZnF₂ from the Materials Project", "solid PdF₃ from our own calculations"]}, "opposite_growth": {"chemical_potentials_from_elements_at_0_K_eV": {"F": -1.09}, "in_equilibrium_with": ["F₂ gas at 1000 K and 1 bar"], "adds_to_formation_energy_eV": 0.42}, "unpaired_electrons": {"+1": 0, "0": 1, "-1": null}}, "ground_state": {"method": "r²SCAN", "program": "our DFT code", "energy_above_hull_meV_per_atom": 0, "magnetic_order": "none"}, "notes_on_the_results": {"notes": ["Aligned by the mean electrostatic potential, HSE06's valence-band top lies 1.31 eV below r²SCAN's, and its conduction-band bottom 0.46 eV above r²SCAN's, whose gap is 2.09 eV with the supercell's settings. Unless it is said below, a deep level stays put while those edges move, so its depth changes by that edge's shift.", "At a charge of +1, its nearest Pd (at first 1.92 Å away) moves about 0.1 Å outwards, and its nearest Zn (at first 2.01 Å away) moves about 0.3 Å outwards. At a charge of 0, with one unpaired electron and 72% of the atoms' spin on one Pd, its nearest Pd (at first 1.92 Å away) moves by under 0.05 Å on average, and its nearest Zn (at first 2.01 Å away) moves about 0.3 Å outwards. At a charge of −1, its nearest Pd (at first 1.92 Å away) moves about 0.15 Å inwards, and its nearest Zn (at first 2.01 Å away) moves about 0.2 Å outwards.", "Where a closed shell's last filled and first empty orbitals lay close in energy and were at least partly localised, our DFT code relaxed it in r²SCAN both without spin and as a triplet. For the charge of +1, where they lay 0.48 eV apart, the triplet lies 0.32 eV higher than the closed shell. For the charge of −1, where they lay 0.14 eV apart, the triplet lies 0.21 eV higher than the closed shell once the spread carriers have moved with the band edges (0.25 eV lower before). So the spin at −1 is unsure in r²SCAN. No state with opposed spins and no net moment was sought.", "For the charge of −1 the higher spin is passed over only for how its spread carriers are counted. With the true, wider gap the defect might hold them otherwise than in r²SCAN, and that spin might then be the lower. So the energy at a charge of −1 turns on that, and isn't settled. That leaves the list of stable charges and the level (0/−1) unsettled.", "The following capture's numbers are only for information, and aren't settled, since the energy of one of its two charges isn't. At a charge of +1 the defect can capture an electron from the conduction-band bottom, which frees 2.31 eV. The energy that the atoms then give to phonons is too sensitive to the small forces that were left on the initial structure, so it isn't given, and nor is what follows from it. Any error in HSE06's gap passes into these energies. The electron is taken from its band's edge, though by this method it first traps itself in this crystal, by 0.69 eV, which would lower the zero-phonon line by as much.", "This method gives each carrier all of its band edge's move from r²SCAN to HSE06, or none of it, though a carrier may really take a part. Carriers that several atoms near the defect share are given none, which may leave the calculated state too low at a charge of +1. So the energy at a charge of +1 turns on that, and isn't settled. That leaves the list of stable charges and the level (+1/0) unsettled.", "These numbers aren't settled, and are only for information. The charges that came out stable are +1, 0 and −1. With the Fermi level at the valence-band top, the formation energy came out at −0.35 eV at a charge of +1 and 4.97 eV at −1. Counted from the valence-band top, the runs put the level (+1/0) at 1.56 eV and the level (0/−1) at 3.77 eV.", "By this method, the last electron at a charge of −1 is bound hardly more deeply, if at all, than one that traps itself in the perfect crystal, which gains 0.69 eV with its self-interaction avoided. So it may belong or pass to the host, and that charge may not be stable. In such a compound of Pd, HSE06's gap may be too wide as well as too narrow, and the levels' depths err with it. The edges' error also passes into the formation energies of charged states, and of those with a shallow or localised carrier."]}, "run_times": {"this_property": ["Our DFT code, r²SCAN single point (8 atoms, 100 k-points): 5 s on 4 vCPUs (AMD EPYC).", "Our DFT code, HSE06 single point with band energies (8 atoms, 100 k-points, bands at 1 k-point): 22 s on 16 vCPUs (AMD EPYC).", "Our DFT code, r²SCAN single point with band energies (8 atoms, 6×6×6 k-mesh, bands at 4 k-points): 6 s on 4 vCPUs (AMD EPYC).", "Our DFT code, r²SCAN DFPT Γ-point phonons, permittivity and Born charges with their ground state (8 atoms, 196 k-points, further k-points of its own for the field's response): 17 s on 16 vCPUs (AMD EPYC).", "pydefect, finite-size charge corrections, 9 runs: 2 to 4 s each on 4 vCPUs (AMD EPYC), summing to 22 s.", "Our DFT code, r²SCAN relaxation of a supercell's atoms, to compare its spins, 4 runs (63 atoms, 1 k-point): from 42 s (2 steps) to 20 min (spin-polarised, 12 steps) on 4 vCPUs (Intel Xeon), summing to 33 min.", "Its runs, timed or not, include those on the perfect crystal, and any on an element, but not those behind its hull of competing phases."]}}